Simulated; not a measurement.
{"formula": "Sr2CoO2Br2", "space_group": "I4/mmm", "property": "orbital make-up of the electronic states", "method": {"name": "r²SCAN+U+rVV10 (U = 2.3 eV on Co), with Löwdin's projections of the states", "program": "our DFT code", "known_error": "In our tests on eleven compounds of Cr to Ni, VASP's U, which acts on other orbitals than our DFT code's, gave the d states 1 to 9 points more of the valence edge, in one made the lowest empty state another band's, and moved the d states' centre up by up to 0.4 eV and the anion's p down by up to 0.6 in the five where those were compared, while another choice of orbitals often changes a share by 10 to 60% of itself."}, "notes": ["Our DFT code projects the states on free atoms' orbitals, made orthogonal by Löwdin's method, and our own script averages over energy, so counts and shares are approximate.", "A shell's centre is the mean energy of the middle 80% of its filled states, over all its element's atoms, and its marks are the means around their 10% and 90% points. Its count includes its share of the bonds, so a formally empty shell has one too.", "What a shell has below the lowest energy that is counted, as in the 2s bands of N, O and F, is left out, so its count can be short.", "Energies are from the valence-band top, and states are counted down to −12 eV. A shell may have gaps between its marks, so its centre is a mean and needn't be a level. Weight in a distant band can pull a mark far out, and the centre too.", "The U lowers the filled states of the shell that it acts on and raises the empty ones, so these figures depend on its size.", "The shares of the highest filled and the lowest empty state are means over any states that are degenerate with them. Those within 0.3 eV can differ, since a flatter band nearby can outweigh that state.", "The rest of the states lies in shells that aren't named, such as most elements' outer s, or in no orbital, as between the atoms. Most metals' empty p shells aren't projected on, so their neighbours' counts and shares take in part of that weight.", "The empty d shell of Sr is projected on for the shares, and not for the counts.", "The d shell of Sr is wide enough to take in part of the neighbours' states, so its weight in the filled states can be too high.", "These states are calculated without spin–orbit coupling, which would split Br 4p.", "The remaining notes are on the crystal's structure and ground state.", "In our tests on oxides, the gap in r²SCAN with a U missed measured ones by 0.5 eV on average, and was about as often too wide as too narrow.", "r²SCAN+U+rVV10 can choose the wrong magnetic order, or give one to a crystal that really has none."], "caution": "The crystal's structure or ground state is in some doubt; see the notes after the results.", "values": {"filled_shells": {"Co 3d": {"electrons_per_atom": 7.2, "centre_eV": -2.9, "lower_mark_eV": -5.2, "upper_mark_eV": -0.4}, "O 2p": {"electrons_per_atom": 5.3, "centre_eV": -2.49, "lower_mark_eV": -4.8, "upper_mark_eV": -0.7}, "Br 4p": {"electrons_per_atom": 5.7, "centre_eV": -3.19, "lower_mark_eV": -4.4, "upper_mark_eV": -2.0}}, "shares_within_0.3_eV_of_the_valence_band_top_percent": {"O 2p": 52, "Co 3d": 43, "Sr 4d": 1, "Br 4p": 1, "the rest": 3}, "shares_within_0.3_eV_of_the_conduction_band_bottom_percent": {"Co 3d": 89, "O 2p": 7, "Sr 4d": 3, "the rest": 1}, "shares_of_the_highest_filled_state_percent": {"O 2p": 70, "Co 3d": 26, "Br 4p": 1, "the rest": 3}, "shares_of_the_lowest_empty_state_percent": {"Co 3d": 88, "Sr 4d": 6, "O 2p": 4, "the rest": 1}}, "structure": {"cell": {"a": 4.075, "c": 16.321}, "sites": [["Sr", "4e", 0, 0, 0.401], ["Co", "2a", 0, 0, 0], ["O", "4c", 0, 0.5, 0], ["Br", "4e", 0, 0, 0.1777]], "relaxed_in": "r²SCAN+U+rVV10 (U = 2.3 eV on Co)", "starting_structure": "a calculated one from the Materials Project"}, "ground_state": {"method": "r²SCAN+U+rVV10", "program": "our DFT code", "energy_above_hull_meV_per_atom": 0, "magnetic_order": "antiferromagnetic"}, "notes_on_the_results": {"notes": ["The remaining notes are on the crystal's structure and ground state.", "The crystal's strongest bonds, judged by their lengths, formed layers before its relaxation, and now form a three-dimensional network.", "The electrons with a U may settle in several states, and this is the lowest that a search found in this cell."]}, "run_times": {"this_property": ["Our DFT code, r²SCAN+U+rVV10 single point with density of states, 2 runs (14 atoms, 5×5×5 k-mesh, 10×10×10 k-mesh for the density of states, spin-polarised): 33 to 35 s each on 16 vCPUs (AMD EPYC).", "Of these, the runs added for the analysis of the shells (methods run: r²SCAN+U+rVV10) used 8.8 vCPU-minutes.", "Of these, the runs added for the analysis of the band edges (methods run: r²SCAN+U+rVV10) used 9.3 vCPU-minutes.", "A calculation may also rest on runs that weren't added for it."]}}